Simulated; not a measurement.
{"formula": "VMnAl", "space_group": "I4mm", "property": "optical response and colour of a metal", "method": {"name": "r²SCAN", "program": "dft", "known_error": "In our tests on 21 metals, its reflectance near 633 nm missed the measured one by 4 percentage points in the median, but by 19 to 28 in copper, TiN and AuAl₂, and in an earlier test by 38 in VN."}, "notes": ["The spectrum is that of independent particles, without local fields or spin–orbit coupling. The free electrons' damping isn't calculated, but taken as 0.1 eV. The transitions between bands are smeared by 0.1 eV, and their lifetimes, which would smooth peaks and dips, are left out.", "A reflectance is a flat surface's at normal incidence, and the colour is that of its mirror reflection in daylight. They and ε are means over polarisations. The film is free-standing and has that mean ε, and the sunlight is AM1.5G. The sphere is far smaller than the wavelength, and a value for a range is a mean over photon energy.", "These are the figures of the magnetic order that is given, and can change much with that order. The plasma energy and colour can be far off if the moments are false.", "The lowest plasmon is taken as the first energy at which ε₁ rises through zero with an ε₂ under 2, or under 5 if that zero is sharp. The strongest peak of energy loss can lie far higher. Over 8 eV ε₁ often grazes zero, so the plasmon can be many eV wide, and another zero could have counted. Its energy hasn't been tested against measurement.", "The remaining notes are on the crystal's structure and ground state.", "r²SCAN can give a metal moments that are too large, or that the real one lacks, and can choose the wrong order.", "r²SCAN's large moments on V made several metals' volumes over 5% too large in our tests."], "caution": "The crystal's structure or ground state is in some doubt; see the notes after the results.", "structure": {"cell": {"a": 3.086, "c": 8.77}, "sites": [["V", "2a", 0, 0, 0], ["Mn", "2a", 0, 0, 0.3529], ["Al", "2a", 0, 0, 0.6787]], "relaxed_in": "r²SCAN", "starting_structure": "a calculated one from the Open Quantum Materials Database"}, "values": {"unscreened_plasma_energy_of_free_electrons_eV": 3.01, "least_unscreened_plasma_energy_over_polarisations_eV": 0.7, "polarisation_of_plasmon_and_onset": "across c", "lowest_plasmon_eV": 17.58, "interband_onset_eV": null, "reflectance_percent": {"450 nm": 53, "550 nm": 52, "633 nm": 52, "650 nm": 52}, "permittivity_at_633_nm": {"ε1": 9.1, "ε2": 24}, "interband_ε2": {"0.5 eV": 56, "0.75 eV": 18, "1 eV": 13, "1.25 eV": 21, "1.5 eV": 26, "2 eV": 24, "3 eV": 19, "5 eV": 8.5}, "colour_CIELAB": {"L*": 77, "a*": 1, "b*": -1, "C*": 1}, "sunlight_absorbed_by_an_opaque_piece_percent": 46, "daylight_through_a_10_nm_film_percent": 19, "width_of_hyperbolic_range_eV": 0.14, "absorption_of_a_small_sphere_in_water_um2_per_um3": {"400 to 700 nm": 11, "700 to 1350 nm": 4.6}, "mean_interband_ε2_from_800_to_2500_nm": 22}, "ground_state": {"method": "r²SCAN", "program": "dft", "energy_above_hull_meV_per_atom": 31, "magnetic_order": "antiferromagnetic"}, "notes_on_the_results": {"notes": ["The free electrons' plasma energy is 3.01 eV (3.7 across c and 0.7 along c). The plasmon is given for light polarised across c, where the crystal conducts best. That polarisation's ε₁ first rises through zero at 1.03 eV, but with an ε₂ of 15 that is too damped to count as a plasmon. The lowest zero that is sharp, or has little loss, is the plasmon at 17.58 eV.", "Up to 8 eV, the mean ε₂ of the transitions between bands has local peaks of 27 at 1.4 eV and 8.7 at 6.9 eV. For light polarised across c, the ε₂ of the transitions between bands is already over 1 at 0.3 eV, the lowest energy that is looked at, so no onset is given. A clear window, in which it stays under 1 just above the plasmon, is looked for only where the plasmon lies under 5 eV.", "At 633 nm, depending on the polarisation, it reflects 51% across c and 54% along c, a contrast of 3 points.", "The absorption of a small sphere of it in water has no strong, clear peak between 0.5 and 5 eV, but rises to 63 μm² per μm³ by 5 eV. The sphere's plasmon needs ε₁ near −3.5 and a small ε₂.", "From 0.57 eV to 0.71 eV the crystal is hyperbolic: ε₁ is negative for one polarisation and positive for another, and in both larger in size than ε₂. The loss matters least at 0.64 eV, where ε is −41 + 34i across c and 28 + 13i along c. Its lower end is set by the negative ε₁, and just beyond it ε is −58 + 58i across c. Its upper end is set by the negative ε₁, and just beyond it ε is −25 + 26i across c.", "The remaining notes are on the crystal's structure and ground state.", "Against the structure on which the magnetic orders were first compared, the lowest one's relaxation strains the crystal by up to 3.5%."]}, "run_times": {"this_property": ["r²SCAN single point with independent-particle optics (6 atoms, 968 k-points, 484-point k-mesh for the optics, 79 bands, k·p interpolation between the k-points, spin-polarised): 1.8 min on 4 vCPUs (AMD EPYC)."]}}